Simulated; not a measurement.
{"series": "dissociative adsorption, as the crystal changes (reaction: NH₃(g) → NH₂* + H*; face: (111); cover of the other sites: H; site: two neighbouring top atoms)", "what_changes": "the crystal", "about": "These values are gathered from the members' own records, and the series may have further members that aren't given here. A pair of members is compared in the methods that have both. The methods disagree on it if two put it in opposite orders, each by more than any stated margin, and it's otherwise too close to tell if one is within that margin. Signs are counted likewise. A percentage is null where the mean size is within the margin. Agreement between methods doesn't show that they're right.", "quantities": [{"quantity": "the barrier from the lowest earlier minimum on the surface to the saddle, in eV", "methods_and_checks": ["Plane-wave PAW DFT on slabs in the DFT code, with no zero-point terms. A learned potential proposed the structures, r²SCAN+rVV10 converged them, and any other method is a single point on those. This sort of step missed our check against measurements. Against 3 measured activation energies of hydrides' and HCl's sticking on Si(001) and Ge(001), with zero-point terms added and the lowest of our mechanisms for each, r²SCAN+rVV10 was off by 0.33 eV on average (98% of their mean size), and too low in each. On the same structures the error was 0.26 eV (77%) in HSE06-D3(BJ), 0.21 eV (62%) in rev-vdW-DF2, 0.19 eV (57%) in RPBE. An apparent activation energy of sticking is only a rough measure of the saddle's energy from the gas. RPBE has no dispersion term, so can put a state that dispersion binds, as it does a large adsorbed molecule, far too high. The methods' agreement is therefore also counted without it."], "members": [{"member": "Si, at two neighbouring top atoms (bare Si and bare Si)", "r²SCAN+rVV10": 0.44, "HSE06-D3(BJ)": 0.55, "rev-vdW-DF2": 0.42, "RPBE": 0.46}, {"member": "diamond, at two neighbouring top atoms (bare C and bare C)", "note": "Its own record lists a doubt. The program warned of one of its states in RPBE.", "r²SCAN+rVV10": 0.55, "HSE06-D3(BJ)": 0.63, "rev-vdW-DF2": 0.43, "RPBE": 0.62, "ωB97M-V": 0.72}], "agreement": {"margin": 0.03, "all methods but RPBE": {"on_each_member's_sign": {"agree": 2, "disagree": 0}, "on_each_pair's_order": {"agree": 0, "disagree": 0, "too_close_to_tell": 1}}, "all methods": {"on_each_member's_sign": {"agree": 2, "disagree": 0}, "on_each_pair's_order": {"agree": 0, "disagree": 0, "too_close_to_tell": 1}}, "HSE06-D3(BJ) against r²SCAN+rVV10": {"on_each_member's_sign": {"agree": 2, "disagree": 0}, "on_each_pair's_order": {"agree": 1, "disagree": 0}, "mean_difference": 0.095, "mean_absolute_difference_as_percent_of_the_mean_size": 19.2, "mean_absolute_difference_in_changes_between_members_as_percent_of_their_mean_size": 27.3}, "rev-vdW-DF2 against r²SCAN+rVV10": {"on_each_member's_sign": {"agree": 2, "disagree": 0}, "on_each_pair's_order": {"agree": 0, "disagree": 0, "too_close_to_tell": 1}, "mean_difference": -0.07, "mean_absolute_difference_as_percent_of_the_mean_size": 14.1, "mean_absolute_difference_in_changes_between_members_as_percent_of_their_mean_size": 90.9}, "RPBE against r²SCAN+rVV10": {"on_each_member's_sign": {"agree": 2, "disagree": 0}, "on_each_pair's_order": {"agree": 1, "disagree": 0}, "mean_difference": 0.045, "mean_absolute_difference_as_percent_of_the_mean_size": 9.1, "mean_absolute_difference_in_changes_between_members_as_percent_of_their_mean_size": 45.5}}}, {"quantity": "the largest rise on the whole way from the reactants to the products, any desorption included, in eV", "methods_and_checks": ["Plane-wave PAW DFT on slabs in the DFT code, with no zero-point terms. A learned potential proposed the structures, r²SCAN+rVV10 converged them, and any other method is a single point on those. This sort of step missed our check against measurements. Against 3 measured activation energies of hydrides' and HCl's sticking on Si(001) and Ge(001), with zero-point terms added and the lowest of our mechanisms for each, r²SCAN+rVV10 was off by 0.33 eV on average (98% of their mean size), and too low in each. On the same structures the error was 0.26 eV (77%) in HSE06-D3(BJ), 0.21 eV (62%) in rev-vdW-DF2, 0.19 eV (57%) in RPBE. An apparent activation energy of sticking is only a rough measure of the saddle's energy from the gas. RPBE has no dispersion term, so can put a state that dispersion binds, as it does a large adsorbed molecule, far too high. The methods' agreement is therefore also counted without it."], "members": [{"member": "Si, at two neighbouring top atoms (bare Si and bare Si)", "r²SCAN+rVV10": 0.44, "HSE06-D3(BJ)": 0.55, "rev-vdW-DF2": 0.42, "RPBE": 0.46}, {"member": "diamond, at two neighbouring top atoms (bare C and bare C)", "note": "Its own record lists a doubt. The program warned of one of its states in RPBE.", "r²SCAN+rVV10": 0.55, "HSE06-D3(BJ)": 0.63, "rev-vdW-DF2": 0.43, "RPBE": 0.62, "ωB97M-V": 0.72}], "agreement": {"margin": 0.03, "all methods but RPBE": {"on_each_member's_sign": {"agree": 2, "disagree": 0}, "on_each_pair's_order": {"agree": 0, "disagree": 0, "too_close_to_tell": 1}}, "all methods": {"on_each_member's_sign": {"agree": 2, "disagree": 0}, "on_each_pair's_order": {"agree": 0, "disagree": 0, "too_close_to_tell": 1}}, "HSE06-D3(BJ) against r²SCAN+rVV10": {"on_each_member's_sign": {"agree": 2, "disagree": 0}, "on_each_pair's_order": {"agree": 1, "disagree": 0}, "mean_difference": 0.095, "mean_absolute_difference_as_percent_of_the_mean_size": 19.2, "mean_absolute_difference_in_changes_between_members_as_percent_of_their_mean_size": 27.3}, "rev-vdW-DF2 against r²SCAN+rVV10": {"on_each_member's_sign": {"agree": 2, "disagree": 0}, "on_each_pair's_order": {"agree": 0, "disagree": 0, "too_close_to_tell": 1}, "mean_difference": -0.07, "mean_absolute_difference_as_percent_of_the_mean_size": 14.1, "mean_absolute_difference_in_changes_between_members_as_percent_of_their_mean_size": 90.9}, "RPBE against r²SCAN+rVV10": {"on_each_member's_sign": {"agree": 2, "disagree": 0}, "on_each_pair's_order": {"agree": 1, "disagree": 0}, "mean_difference": 0.045, "mean_absolute_difference_as_percent_of_the_mean_size": 9.1, "mean_absolute_difference_in_changes_between_members_as_percent_of_their_mean_size": 45.5}}}, {"quantity": "the saddle's energy from the gas, in eV", "methods_and_checks": ["Plane-wave PAW DFT on slabs in the DFT code, with no zero-point terms. A learned potential proposed the structures, r²SCAN+rVV10 converged them, and any other method is a single point on those. This sort of step missed our check against measurements. Against 3 measured activation energies of hydrides' and HCl's sticking on Si(001) and Ge(001), with zero-point terms added and the lowest of our mechanisms for each, r²SCAN+rVV10 was off by 0.33 eV on average (98% of their mean size), and too low in each. On the same structures the error was 0.26 eV (77%) in HSE06-D3(BJ), 0.21 eV (62%) in rev-vdW-DF2, 0.19 eV (57%) in RPBE. An apparent activation energy of sticking is only a rough measure of the saddle's energy from the gas. RPBE has no dispersion term, so can put a state that dispersion binds, as it does a large adsorbed molecule, far too high. The methods' agreement is therefore also counted without it."], "members": [{"member": "Si, at two neighbouring top atoms (bare Si and bare Si)", "r²SCAN+rVV10": -0.98, "HSE06-D3(BJ)": -0.91, "rev-vdW-DF2": -1.09, "RPBE": -0.6}, {"member": "diamond, at two neighbouring top atoms (bare C and bare C)", "note": "Its own record lists a doubt.", "r²SCAN+rVV10": 0.3, "HSE06-D3(BJ)": 0.4, "rev-vdW-DF2": 0.19, "RPBE": 0.62, "ωB97M-V": 0.48}], "agreement": {"margin": 0.03, "all methods but RPBE": {"on_each_member's_sign": {"agree": 2, "disagree": 0}, "on_each_pair's_order": {"agree": 1, "disagree": 0}}, "all methods": {"on_each_member's_sign": {"agree": 2, "disagree": 0}, "on_each_pair's_order": {"agree": 1, "disagree": 0}}, "HSE06-D3(BJ) against r²SCAN+rVV10": {"on_each_member's_sign": {"agree": 2, "disagree": 0}, "on_each_pair's_order": {"agree": 1, "disagree": 0}, "mean_difference": 0.085, "mean_absolute_difference_as_percent_of_the_mean_size": 13.3, "mean_absolute_difference_in_changes_between_members_as_percent_of_their_mean_size": 2.3}, "rev-vdW-DF2 against r²SCAN+rVV10": {"on_each_member's_sign": {"agree": 2, "disagree": 0}, "on_each_pair's_order": {"agree": 1, "disagree": 0}, "mean_difference": -0.11, "mean_absolute_difference_as_percent_of_the_mean_size": 17.2, "mean_absolute_difference_in_changes_between_members_as_percent_of_their_mean_size": 0.0}, "RPBE against r²SCAN+rVV10": {"on_each_member's_sign": {"agree": 2, "disagree": 0}, "on_each_pair's_order": {"agree": 1, "disagree": 0}, "mean_difference": 0.35, "mean_absolute_difference_as_percent_of_the_mean_size": 54.7, "mean_absolute_difference_in_changes_between_members_as_percent_of_their_mean_size": 4.7}}}, {"quantity": "the adsorption energy, in eV", "methods_and_checks": ["Plane-wave PAW DFT on slabs in the DFT code, with no zero-point terms. A learned potential proposed the structures, r²SCAN+rVV10 converged them, and any other method is a single point on those. This sort of step missed our check against measurements. Against 3 measured activation energies of hydrides' and HCl's sticking on Si(001) and Ge(001), with zero-point terms added and the lowest of our mechanisms for each, r²SCAN+rVV10 was off by 0.33 eV on average (98% of their mean size), and too low in each. On the same structures the error was 0.26 eV (77%) in HSE06-D3(BJ), 0.21 eV (62%) in rev-vdW-DF2, 0.19 eV (57%) in RPBE. An apparent activation energy of sticking is only a rough measure of the saddle's energy from the gas. RPBE has no dispersion term, so can put a state that dispersion binds, as it does a large adsorbed molecule, far too high. The methods' agreement is therefore also counted without it."], "members": [{"member": "Si, at two neighbouring top atoms (bare Si and bare Si)", "r²SCAN+rVV10": -1.42, "HSE06-D3(BJ)": -1.46, "rev-vdW-DF2": -1.52, "RPBE": -1.07}, {"member": "diamond, at two neighbouring top atoms (bare C and bare C)", "note": "Its own record lists a doubt. The program warned of one of its states in RPBE.", "r²SCAN+rVV10": -0.25, "HSE06-D3(BJ)": -0.23, "rev-vdW-DF2": -0.24, "RPBE": 0.01, "ωB97M-V": -0.24}], "agreement": {"margin": 0.03, "all methods but RPBE": {"on_each_member's_sign": {"agree": 2, "disagree": 0}, "on_each_pair's_order": {"agree": 1, "disagree": 0}}, "all methods": {"on_each_member's_sign": {"agree": 1, "disagree": 0, "too_close_to_tell": 1}, "on_each_pair's_order": {"agree": 1, "disagree": 0}}, "HSE06-D3(BJ) against r²SCAN+rVV10": {"on_each_member's_sign": {"agree": 2, "disagree": 0}, "on_each_pair's_order": {"agree": 1, "disagree": 0}, "mean_difference": -0.01, "mean_absolute_difference_as_percent_of_the_mean_size": 3.6, "mean_absolute_difference_in_changes_between_members_as_percent_of_their_mean_size": 5.1}, "rev-vdW-DF2 against r²SCAN+rVV10": {"on_each_member's_sign": {"agree": 2, "disagree": 0}, "on_each_pair's_order": {"agree": 1, "disagree": 0}, "mean_difference": -0.045, "mean_absolute_difference_as_percent_of_the_mean_size": 6.6, "mean_absolute_difference_in_changes_between_members_as_percent_of_their_mean_size": 9.4}, "RPBE against r²SCAN+rVV10": {"on_each_member's_sign": {"agree": 1, "disagree": 0, "too_close_to_tell": 1}, "on_each_pair's_order": {"agree": 1, "disagree": 0}, "mean_difference": 0.305, "mean_absolute_difference_as_percent_of_the_mean_size": 36.5, "mean_absolute_difference_in_changes_between_members_as_percent_of_their_mean_size": 7.7}}}, {"quantity": "the reaction energy, in eV", "methods_and_checks": ["Plane-wave PAW DFT on slabs in the DFT code, with no zero-point terms. A learned potential proposed the structures, r²SCAN+rVV10 converged them, and any other method is a single point on those. This sort of step missed our check against measurements. Against 3 measured activation energies of hydrides' and HCl's sticking on Si(001) and Ge(001), with zero-point terms added and the lowest of our mechanisms for each, r²SCAN+rVV10 was off by 0.33 eV on average (98% of their mean size), and too low in each. On the same structures the error was 0.26 eV (77%) in HSE06-D3(BJ), 0.21 eV (62%) in rev-vdW-DF2, 0.19 eV (57%) in RPBE. An apparent activation energy of sticking is only a rough measure of the saddle's energy from the gas. RPBE has no dispersion term, so can put a state that dispersion binds, as it does a large adsorbed molecule, far too high. The methods' agreement is therefore also counted without it."], "members": [{"member": "Si, at two neighbouring top atoms (bare Si and bare Si)", "r²SCAN+rVV10": -2.55, "HSE06-D3(BJ)": -2.49, "rev-vdW-DF2": -2.52, "RPBE": -2.09}, {"member": "diamond, at two neighbouring top atoms (bare C and bare C)", "note": "Its own record lists a doubt.", "r²SCAN+rVV10": -3.17, "HSE06-D3(BJ)": -3.36, "rev-vdW-DF2": -3.35, "RPBE": -2.51, "ωB97M-V": -3.72}], "agreement": {"margin": 0.03, "all methods but RPBE": {"on_each_member's_sign": {"agree": 2, "disagree": 0}, "on_each_pair's_order": {"agree": 1, "disagree": 0}}, "all methods": {"on_each_member's_sign": {"agree": 2, "disagree": 0}, "on_each_pair's_order": {"agree": 1, "disagree": 0}}, "HSE06-D3(BJ) against r²SCAN+rVV10": {"on_each_member's_sign": {"agree": 2, "disagree": 0}, "on_each_pair's_order": {"agree": 1, "disagree": 0}, "mean_difference": -0.065, "mean_absolute_difference_as_percent_of_the_mean_size": 4.4, "mean_absolute_difference_in_changes_between_members_as_percent_of_their_mean_size": 40.3}, "rev-vdW-DF2 against r²SCAN+rVV10": {"on_each_member's_sign": {"agree": 2, "disagree": 0}, "on_each_pair's_order": {"agree": 1, "disagree": 0}, "mean_difference": -0.075, "mean_absolute_difference_as_percent_of_the_mean_size": 3.7, "mean_absolute_difference_in_changes_between_members_as_percent_of_their_mean_size": 33.9}, "RPBE against r²SCAN+rVV10": {"on_each_member's_sign": {"agree": 2, "disagree": 0}, "on_each_pair's_order": {"agree": 1, "disagree": 0}, "mean_difference": 0.56, "mean_absolute_difference_as_percent_of_the_mean_size": 19.6, "mean_absolute_difference_in_changes_between_members_as_percent_of_their_mean_size": 32.3}}}]}